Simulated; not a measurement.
{"property": "hyperfine couplings of a paramagnetic defect, as ESR and ENDOR would see them", "host": "monoclinic ZrO₂", "formula": "ZrO2", "defect": "F on a site of O next to Mg on a site of Zr", "symbol": "F_O–Mg_Zr", "charge": 0, "spin_S": "1/2", "lies_on": "site 2 of O's 2 kinds (3 Zr at a mean 2.09 Å in the crystal)", "method": "Every coupling is calculated by DFT, and not measured, in the plane-wave PAW program VASP 6.6.1 (a patched build), with the tensors as in Szász, Hornos, Marsman and Gali (Phys. Rev. B 88, 075202). Each is under its method's name: the screened hybrid HSE06; DD-PBE0, an unscreened hybrid with a share of 1/ε∞ = 0.206 of exact exchange (with ε∞ from r²SCAN in our DFT code); the meta-GGA r²SCAN; or the GGA PBEsol. With less exact exchange a trapped carrier tends to spread further. The cell has 144 sites, on r²SCAN's lattice from our DFT code, with the Γ point alone, a cutoff of 405 eV and the PAW files F, Mg_pv, O and Zr_sv_GW. The starting structure and the spin came from an earlier search over sites, shapes and spins, in r²SCAN and HSE06 in our DFT code. HSE06 relaxed it at that spin, aiming at forces under 0.05 eV/Å. Each method was then made self-consistent at that one structure and spin, from HSE06's orbitals. The contact term includes VASP's perturbative term for the core's polarisation at F and O, which VASP finds with a GGA's potential in every method. It leaves out the frozen core's polarisation at Mg and Zr. The calculation is scalar-relativistic, with no spin–orbit coupling, and so has no g shift and no orbital term. It has no vibrations either. Nuclear spins, moments and abundances are from EasySpin's table, after Stone (IAEA INDC(NDS)-0658 and 0650).", "lab_check": "For nuclei other than transition-metal guests' own, the method passed its check against 73 measured couplings of 45 centres: HSE06's median error in a coupling's size was 7%, with 65 within 30%. DD-PBE0's was 7%, r²SCAN's 10% and PBEsol's 19%. HSE06's median error in 16 measured quadrupole couplings' sizes was 8%, and 58 of 71 centres had the point group of their source's model. Signs weren't checked, and many of the measured values were read from abstracts or from others' tables. Another 8 measured centres have no finished calculation.", "known_error": "In tests in HSE06 on a few centres, the largest coupling of the atom with the most spin changed by up to 7% in a cell twice as large (5 centres, in SiC, AlN, Si₃N₄ and HfO₂), by up to 3% with a higher cutoff and finer grids (9 centres), and by under 1% when relaxed further (10). In the first two of those tests, weaker couplings changed by up to 11% and 6%. All of those were at the Γ point. For five more centres in smaller cells of InGaZnO₄, In₂O₃ and ZnO, three of them at a mean-value point, the higher cutoff and finer grids changed none by over 4%. In narrower gaps the spin reaches further, and the errors are larger: for Se⁺ in Si, in PBEsol, 512 sites on a mesh changed the nearest Si's coupling by about 20%, and a weaker one by over a factor of two. Each PAW file was tested on a few small radicals or free ions, against all-electron X2C in PySCF in the same functional, with the coupling's operator by our own code. Each isotope below has VASP's error in a for the worst test with s-like spin, and for the worst with pure p or d spin, whose a comes from polarisation alone, where there was such a test. Those errors are percentages of the all-electron HSE06 value, and a positive one lies on the side away from zero. With p or d spin, much of r²SCAN's and PBEsol's difference from HSE06 in a is this error in the core's treatment, so b and the atoms' spins compare the functionals more fairly. The field gradients weren't tested in that way. Quadrupole couplings of B, Zn, Ga, Ge and In may be somewhat off. Searching 61 defects again, with three times the random moves, found a lower state at 7 of their 183 stable charges (4%).", "definitions": "Couplings are for H = S·A·I, with the state's whole spin S, and include the sign of the isotope's magnetic moment. The isotropic part a is the contact term. The axial part b is half of the dipolar principal value of largest size, so an axial tensor has a + 2b along its axis and a − b across it. At g = 2, 28.0 MHz splits a line by 1 mT. Vzz is the electric field gradient's principal value of largest size, and η is |Vxx − Vyy|/|Vzz|. In the methods other than HSE06, b and Vzz are from the principal values whose axes lie nearest to HSE06's. An atom's spin is the net spin, in electrons, of all the space that is nearer to it than to any other atom, so a vacancy's is shared among its neighbours. The parts by angular momentum are those within its PAW sphere, which misses much of a diffuse orbital and can take in some of a neighbour's. Places are in Å from the defect's middle. They and the axes are in the Cartesian frame of the primitive cell below. A small v is a vacancy.", "notes": ["In the search this charge was never the lowest, at any Fermi level in the gap, so it would be seen only out of equilibrium, as after light or irradiation.", "A small a of Zr is rough, and wasn't used in finding the point group. The couplings were calculated with VASP's fine grid doubled. "], "structure_in_HSE06": {"in_words": "One Mg lies on a 7-fold site of Zr, with 1 F at 2.06 Å and 6 O at 2.14 to 2.45 Å. One F lies on a 3-fold site of O, with 1 Mg at 2.06 Å, 2 Zr at 2.16 to 2.26 Å and 6 O at 2.50 to 2.78 Å. Those two atoms are 2.06 Å apart.", "atoms_as_element_x_y_z_spin": ["Mg 0.89 -0.52 0.09 0.00", "F -0.89 0.52 -0.09 0.00", "O 1.48 0.87 1.60 0.00", "O 2.38 -1.75 -0.82 0.00", "O -0.04 -1.33 -1.67 0.03", "O 1.92 0.98 -1.06 0.00", "Zr -2.20 2.06 0.66 0.00", "O -0.47 -1.99 0.95 0.88", "Zr -1.69 -0.25 -2.06 0.00", "O 1.95 -1.76 1.91 0.00", "O -3.18 0.93 -1.00 0.00", "O -1.38 1.30 2.48 0.00", "O -0.52 1.29 -2.72 0.00", "O -0.43 3.07 0.90 0.00"]}, "spin_on_all_atoms_by_element": {"HSE06": {"F": 0.0, "Mg": 0.0, "O": 1.03, "Zr": -0.03}, "DD-PBE0": {"F": 0.0, "Mg": 0.0, "O": 1.03, "Zr": -0.03}, "r²SCAN": {"F": 0.0, "Mg": 0.0, "O": 1.04, "Zr": -0.04}, "PBEsol": {"F": 0.0, "Mg": 0.0, "O": 1.04, "Zr": -0.04}}, "isotopes": {"¹⁹F": {"I": "1/2", "γ/2π_MHz/T": 40.078, "natural_abundance_percent": 100.0, "tests_on_radicals": {"with s-like spin": {"all_electron_a_in_HSE06_MHz": 999, "VASP's_error_percent": {"HSE06": -1, "r²SCAN": 7, "PBEsol": 0}}, "with pure p spin": {"all_electron_a_in_HSE06_MHz": 153, "VASP's_error_percent": {"HSE06": 32, "r²SCAN": 205, "PBEsol": 59}}, "VASP's_error_in_b_in_HSE06_percent": 1}}, "²⁵Mg": {"I": "5/2", "γ/2π_MHz/T": -2.608, "Q_barn": 0.199, "natural_abundance_percent": 10.0, "tests_on_radicals": {"with s-like spin": {"all_electron_a_in_HSE06_MHz": -177, "VASP's_error_percent": {"HSE06": 0, "r²SCAN": -6, "PBEsol": 0}}, "VASP's_error_in_b_in_HSE06_percent": 1}}, "¹⁷O": {"I": "5/2", "γ/2π_MHz/T": -5.774, "Q_barn": -0.0256, "natural_abundance_percent": 0.038, "tests_on_radicals": {"with s-like spin": {"all_electron_a_in_HSE06_MHz": -275, "VASP's_error_percent": {"HSE06": 3, "r²SCAN": 15, "PBEsol": 6}}, "with pure p spin": {"all_electron_a_in_HSE06_MHz": -58.8, "VASP's_error_percent": {"HSE06": 5, "r²SCAN": 69, "PBEsol": 19}}, "VASP's_error_in_b_in_HSE06_percent": 2}}, "⁹¹Zr": {"I": "5/2", "γ/2π_MHz/T": -3.975, "Q_barn": -0.176, "natural_abundance_percent": 11.22, "tests_on_radicals": {"with pure d spin": {"all_electron_a_in_HSE06_MHz": 241, "VASP's_error_percent": {"HSE06": 16, "r²SCAN": 58}}, "with s-like spin": {"all_electron_a_in_HSE06_MHz": -255, "VASP's_error_percent": {"HSE06": -12, "r²SCAN": -9, "PBEsol": -10}}, "VASP's_error_in_b_in_HSE06_percent": 0}}}, "about_the_shells": "No symmetry was imposed on the runs. The approximate point group has those of the crystal's operations that keep the nearby atoms within 0.07 Å (0.2 Å in a flexible network, if its bonds match), and the main spins and their couplings within 15%, in HSE06 or on a mesh if one was run. Spins and tensors are averaged over it, since the supercell and its k-point often have less symmetry than the defect. Where they split like nuclei by more than that, the group found is too low. A shell is the nuclei of one element that lie about as far from the defect's middle and whose principal values match within about 5% of the largest, by symmetry or by chance. Its values are their mean, and its place, neighbours and axis are those of one of them. Only the defect's own atoms, those with the most spin and the most strongly coupled are given, and none that lies nearly as close to the defect's image in the next cell. The values are for one frozen structure, whose spin can be gathered on fewer atoms than ESR finds. A real centre that hops or tunnels between like distortions shows their average, and one on another of the host's sites may differ.", "approximate_point_group": "C1", "shells": [{"nucleus": "¹⁹F", "count": 1, "role": "the defect's own", "place_Å": "-0.89 0.52 -0.09", "from_the_nearest_atom_with_the_most_spin_Å": 2.74, "neighbours": "1 Mg at 2.06 Å and 2 Zr at 2.16 to 2.26 Å", "spin_on_each_atom": {"HSE06": 0.002, "DD-PBE0": 0.002, "r²SCAN": 0.002, "PBEsol": 0.002}, "spin_in_its_sphere_in_HSE06": {"p": 0.002}, "isotropic_a_MHz": {"HSE06": 4.12, "DD-PBE0": 4.01, "r²SCAN": 2.95, "PBEsol": 1.84}, "core's_part_of_a_in_HSE06_MHz": -2.51, "axial_b_MHz": {"HSE06": 6.57, "DD-PBE0": 6.68, "r²SCAN": 6.8, "PBEsol": 7.04}, "principal_values_in_HSE06_MHz": [17.3, -2.68, -2.23], "axis_of_b_in_HSE06": "0.00 0.88 -0.47"}, {"nucleus": "²⁵Mg", "count": 1, "role": "the defect's own", "place_Å": "0.89 -0.52 0.09", "from_the_nearest_atom_with_the_most_spin_Å": 2.18, "neighbours": "1 F at 2.06 Å and 6 O at 2.14 to 2.45 Å", "spin_on_each_atom": {"HSE06": -0.003, "DD-PBE0": -0.003, "r²SCAN": -0.003, "PBEsol": -0.002}, "spin_in_its_sphere_in_HSE06": {"s": -0.001, "p": -0.001}, "isotropic_a_MHz": {"HSE06": 2.13, "DD-PBE0": 2.12, "r²SCAN": 2.13, "PBEsol": 2.07}, "axial_b_MHz": {"HSE06": -0.27, "DD-PBE0": -0.27, "r²SCAN": -0.22, "PBEsol": -0.19}, "principal_values_in_HSE06_MHz": [2.4, 2.39, 1.59], "axis_of_b_in_HSE06": "0.58 0.74 -0.35", "quadrupole_coupling_eQVzz/h_MHz": {"HSE06": -4.42, "DD-PBE0": -4.33, "r²SCAN": -4.2, "PBEsol": -3.58}, "η_in_HSE06": 0.83}, {"nucleus": "¹⁷O", "count": 1, "role": "the one with the most spin in HSE06", "place_Å": "-0.47 -1.99 0.95", "neighbours": "1 Mg at 2.18 Å and 2 Zr at 2.20 to 2.25 Å", "spin_on_each_atom": {"HSE06": 0.878, "DD-PBE0": 0.857, "r²SCAN": 0.797, "PBEsol": 0.632}, "spin_in_its_sphere_in_HSE06": {"s": 0.012, "p": 0.69}, "isotropic_a_MHz": {"HSE06": -43.4, "DD-PBE0": -40.1, "r²SCAN": -90.5, "PBEsol": -22.1}, "core's_part_of_a_in_HSE06_MHz": 109, "axial_b_MHz": {"HSE06": -128, "DD-PBE0": -125, "r²SCAN": -118, "PBEsol": -91.3}, "principal_values_in_HSE06_MHz": [-299, 84.5, 83.9], "axis_of_b_in_HSE06": "-0.51 0.56 0.65", "quadrupole_coupling_eQVzz/h_MHz": {"HSE06": -15.2, "DD-PBE0": -14.9, "r²SCAN": -13.8, "PBEsol": -10.3}, "η_in_HSE06": 0.08}, {"nucleus": "¹⁷O", "count": 1, "place_Å": "-0.85 -1.31 3.49", "from_the_nearest_atom_with_the_most_spin_Å": 2.66, "neighbours": "3 Zr at 2.05 to 2.21 Å", "spin_on_each_atom": {"HSE06": 0.058, "DD-PBE0": 0.064, "r²SCAN": 0.078, "PBEsol": 0.097}, "spin_in_its_sphere_in_HSE06": {"s": 0.002, "p": 0.053}, "isotropic_a_MHz": {"HSE06": -13.0, "DD-PBE0": -12.6, "r²SCAN": -16.8, "PBEsol": -9.05}, "core's_part_of_a_in_HSE06_MHz": 8.57, "axial_b_MHz": {"HSE06": -10.2, "DD-PBE0": -11.1, "r²SCAN": -13.2, "PBEsol": -15.2}, "principal_values_in_HSE06_MHz": [-33.5, -3.0, -2.58], "axis_of_b_in_HSE06": "-0.13 -0.06 0.99", "quadrupole_coupling_eQVzz/h_MHz": {"HSE06": -1.38, "DD-PBE0": -1.45, "r²SCAN": -1.58, "PBEsol": -1.73}, "η_in_HSE06": 0.87}, {"nucleus": "¹⁷O", "count": 1, "place_Å": "-0.04 -1.33 -1.67", "from_the_nearest_atom_with_the_most_spin_Å": 2.73, "neighbours": "2 Zr at 2.01 to 2.02 Å and 1 Mg at 2.15 Å", "spin_on_each_atom": {"HSE06": 0.03, "DD-PBE0": 0.035, "r²SCAN": 0.053, "PBEsol": 0.081}, "spin_in_its_sphere_in_HSE06": {"s": 0.001, "p": 0.027}, "isotropic_a_MHz": {"HSE06": -5.42, "DD-PBE0": -5.5, "r²SCAN": -9.19, "PBEsol": -5.4}, "core's_part_of_a_in_HSE06_MHz": 4.45, "axial_b_MHz": {"HSE06": -5.53, "DD-PBE0": -6.35, "r²SCAN": -8.95, "PBEsol": -12.5}, "principal_values_in_HSE06_MHz": [-16.5, 0.18, 0.04], "axis_of_b_in_HSE06": "-0.16 -0.47 0.87", "quadrupole_coupling_eQVzz/h_MHz": {"HSE06": 0.96, "DD-PBE0": 1.0, "r²SCAN": 1.18, "PBEsol": 1.32}, "η_in_HSE06": 0.39}, {"nucleus": "¹⁷O", "count": 1, "place_Å": "-0.91 -4.65 -0.14", "from_the_nearest_atom_with_the_most_spin_Å": 2.91, "neighbours": "3 Zr at 2.03 to 2.18 Å", "spin_on_each_atom": {"HSE06": 0.025, "DD-PBE0": 0.028, "r²SCAN": 0.035, "PBEsol": 0.048}, "spin_in_its_sphere_in_HSE06": {"s": 0.001, "p": 0.023}, "isotropic_a_MHz": {"HSE06": -4.21, "DD-PBE0": -3.97, "r²SCAN": -5.89, "PBEsol": -2.71}, "core's_part_of_a_in_HSE06_MHz": 3.84, "axial_b_MHz": {"HSE06": -4.68, "DD-PBE0": -5.05, "r²SCAN": -6.1, "PBEsol": -7.59}, "principal_values_in_HSE06_MHz": [-13.6, 0.64, 0.29], "axis_of_b_in_HSE06": "0.46 0.89 0.02", "quadrupole_coupling_eQVzz/h_MHz": {"HSE06": -0.92, "DD-PBE0": -0.93, "r²SCAN": -1.0, "PBEsol": -1.03}, "η_in_HSE06": 0.55}, {"nucleus": "⁹¹Zr", "count": 1, "place_Å": "-2.22 -3.28 0.61", "from_the_nearest_atom_with_the_most_spin_Å": 2.2, "neighbours": "7 O at 2.03 to 2.26 Å", "spin_on_each_atom": {"HSE06": -0.012, "DD-PBE0": -0.012, "r²SCAN": -0.014, "PBEsol": -0.013}, "spin_in_its_sphere_in_HSE06": {"s": -0.003, "p": -0.001, "d": -0.01}, "isotropic_a_MHz": {"HSE06": 11.3, "DD-PBE0": 10.8, "r²SCAN": 10.8, "PBEsol": 8.9}, "axial_b_MHz": {"HSE06": 0.63, "DD-PBE0": 0.58, "r²SCAN": 0.57, "PBEsol": 0.4}, "principal_values_in_HSE06_MHz": [12.6, 10.9, 10.5], "axis_of_b_in_HSE06": "0.77 0.64 0.04", "quadrupole_coupling_eQVzz/h_MHz": {"HSE06": 15.1, "DD-PBE0": 14.7, "r²SCAN": 13.5, "PBEsol": 11.0}, "η_in_HSE06": 0.87}, {"nucleus": "⁹¹Zr", "count": 1, "place_Å": "0.40 -2.81 2.85", "from_the_nearest_atom_with_the_most_spin_Å": 2.25, "neighbours": "7 O at 2.05 to 2.25 Å", "spin_on_each_atom": {"HSE06": -0.013, "DD-PBE0": -0.013, "r²SCAN": -0.014, "PBEsol": -0.011}, "spin_in_its_sphere_in_HSE06": {"s": -0.003, "p": -0.001, "d": -0.01}, "isotropic_a_MHz": {"HSE06": 9.63, "DD-PBE0": 9.53, "r²SCAN": 9.63, "PBEsol": 8.59}, "axial_b_MHz": {"HSE06": 0.46, "DD-PBE0": 0.41, "r²SCAN": 0.36, "PBEsol": 0.19}, "principal_values_in_HSE06_MHz": [10.6, 9.5, 8.84], "axis_of_b_in_HSE06": "0.29 -0.48 0.83", "quadrupole_coupling_eQVzz/h_MHz": {"HSE06": -28.5, "DD-PBE0": -28.3, "r²SCAN": -27.5, "PBEsol": -26.5}, "η_in_HSE06": 0.37}], "agreement_between_methods": {"about": "Each is against HSE06. The overlap is 1 − Σ|s − s′|/Σ(|s| + |s′|) over all atoms, and is 1 where their spins are the same. The counts and the mean are over the shells above that have a principal value of 5 MHz or more in HSE06, and the mean is of the changes' sizes, in the principal value whose axis lies nearest to that of HSE06's largest. DD-PBE0 has nearly HSE06's share of exact exchange in this host, so their agreement is little test.", "DD-PBE0": {"overlap_of_the_atoms'_spins": 0.98, "shells_with_the_same_sign_of_a": "7 of 7", "same_strongest_shell": true, "mean_change_in_the_largest_principal_value_percent": 4}, "r²SCAN": {"overlap_of_the_atoms'_spins": 0.92, "shells_with_the_same_sign_of_a": "7 of 7", "same_strongest_shell": true, "mean_change_in_the_largest_principal_value_percent": 21}, "PBEsol": {"overlap_of_the_atoms'_spins": 0.76, "shells_with_the_same_sign_of_a": "7 of 7", "same_strongest_shell": true, "mean_change_in_the_largest_principal_value_percent": 30}}, "host_crystal": {"space_group": "P2_1/c", "primitive_cell_Å": ["5.1534 0.0000 -0.0098", "0.0000 5.2249 0.0000", "-0.8617 0.0000 5.2606"], "supercell_matrix": [[-1, -2, -1], [1, -2, 1], [-2, 1, 1]], "nearest_image_Å": 12.5}, "run_times": ["a rough start in PBEsol or PBEsol+U, an HSE06 relaxation, and the couplings in HSE06 and then in the three other methods, in VASP (144 atoms): 6,382 s on 16 vCPUs (AMD EPYC)."]}